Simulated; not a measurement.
{"formula": "RuSe2", "space_group": "C2/m", "property": "Mössbauer parameters", "of": {"nucleus": "99Ru"}, "method": {"name": "r²SCAN+rVV10", "program": "dft", "known_error": "In our tests its isomer shifts missed 11 measured ones by 0.06 mm/s on average, of a range of 1.9."}, "notes": ["The parameters are for atoms at rest. Velocities are for the γ ray of 89.4 keV. The coupling is eQVzz, for the excited level's tabulated quadrupole moment Q of +231 mb (Stone, IAEA, INDC(NDS)-0833, 2021).", "The isomer shift is against Ru metal, from the density at the nucleus by a straight line that is fitted to the measured shifts of 11 sites. Four of those are complex ions, which we calculated in salts of our own choice. We haven't compared this nucleus's calculated couplings with measured ones."], "caution": "The crystal's structure or ground state is in some doubt; see the notes after the results.", "structure": {"cell": {"a": 12.323, "b": 3.567, "c": 5.738, "beta": 101.46}, "sites": [["Ru", "4i", 0.2487, 0, 0.3018], ["Se", "4i", 0.147, 0, 0.8657], ["Se", "4i", 0.3864, 0, 0.6536]], "relaxed_in": "r²SCAN+rVV10", "starting_structure": "a calculated one from the Alexandria database"}, "values": {"sites": {"Ru": {"isomer_shift_mm_per_s": -0.4, "quadrupole_coupling_mm_per_s": 0.7, "Vzz_1e21_V_per_m2": 9.04, "asymmetry": 0.11, "Vzz_axis": "towards a neighbouring Se"}}}, "ground_state": {"method": "r²SCAN+rVV10", "program": "dft", "energy_above_hull_meV_per_atom": 139, "magnetic_order": "none"}, "notes_on_the_results": {"notes": ["By Löwdin's projections, Ru's d orbitals hold 7.19 electrons, and dxy + dx²−y² − (dxz + dyz)/2 − dz² is +0.31, with z along the axis of Vzz. These counts move charge from anions to cations, so they compare only between sites with like neighbours, and to about 0.03 electron. A positive imbalance makes Vzz more positive, but uneven p orbitals, which aren't counted, often outweigh it.", "The remaining notes are on the crystal's structure and ground state.", "The crystal lies 139 meV per atom above another structure of this formula, a measured one (COD 9014395) in space group Pa-3.", "In r²SCAN+rVV10, a gap as narrow as this crystal's is often half the real one, or less."]}, "run_times": {"this_property": ["r²SCAN+rVV10 single point with electric field gradients (6 atoms, 360 k-points): 18 s on 4 vCPUs (Intel Xeon).", "r²SCAN+rVV10 single point (6 atoms, 360 k-points): 28 s on 4 vCPUs (Intel Xeon).", "Together these used 3.1 vCPU-minutes."]}}